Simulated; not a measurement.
{"formula": "KI", "space_group": "Fm-3m", "property": "an insulator's gap by self-consistent GW, with excitons in the screening", "method": {"name": "QSGW with the vertex, starting from the crystal as relaxed in r²SCAN+rVV10", "program": "VASP 6.6.1; our DFT code", "as_run": ["QSGW with the vertex, by VASP on top of our DFT code's G₀W₀, on the structure that r²SCAN+rVV10 relaxed in our DFT code, without spin–orbit coupling or phonons. Starting from HSE06, the levels and orbitals are iterated in both G and the screening, first plainly and then with the attraction between electrons and holes in the screening."], "by_quantity": ["band gap, least direct gap: QSGW with the vertex"], "in_general": "Quasiparticle self-consistent GW, with a vertex that adds the attraction between electrons and holes to its screening, and so removes most of plain QSGW's excess. A like method missed measured gaps by 0.3 eV on average over 101 crystals (Großmann and colleagues, 2025). Spin–orbit coupling and phonons, which both narrow gaps, are left out. Our DFT code calculates the first step and VASP the further cycles. Our own scripts extrapolate the first step in plane waves and k-points, add the cycles' change, corrected for their coarse mesh, and interpolate onto denser bands.", "caveats": ["The vertex's step is from 16 k-points, with 7 filled bands and 89 empty ones. The numerical error is about ±0.16 eV, its largest part from the vertex's bands and cycles."]}, "notes": ["QSGW with the vertex, by VASP on top of our DFT code's G₀W₀, on the structure that r²SCAN+rVV10 relaxed in our DFT code, without spin–orbit coupling or phonons. Starting from HSE06, the levels and orbitals are iterated in both G and the screening, first plainly and then with the attraction between electrons and holes in the screening.", "The attraction between electrons and holes makes the electrons screen more strongly, and that is what narrows the gap.", "Spin–orbit coupling on I can narrow the gap by tenths of an eV or more where its p or d states form a band edge, above all a degenerate one."], "values": {"band_gap_by_QSGW_with_the_vertex_in_eV": 6.76, "least_direct_gap_by_QSGW_with_the_vertex_in_eV": 6.76}, "structure": {"cell": {"a": 7.006}, "sites": [["K", "4a", 0, 0, 0], ["I", "4b", 0.5, 0.5, 0.5]], "relaxed_in": "r²SCAN+rVV10", "starting_structure": "a measured one from the Crystallography Open Database"}, "notes_on_the_results": {"notes": ["Band gap by QSGW with the vertex: 6.76 eV, direct, at Γ.", "Between the two edge states HSE06 gives a gap of 5.03 eV, one step of GW from it gives 6.76, QSGW gives 7.49 and QSGW with the vertex gives 6.76."], "on_the_method": {"uncertainty_of_the_calculation": {"band gap": "0.16 eV"}}}, "run_times": {"this_calculation": ["Our DFT code, G₀W₀@HSE06 quasiparticle energies with their ground state, 2 runs (2 atoms, 208 bands, 100 eV screening cutoff): 24 s (3×3×3 k-mesh) and 52 s (4×4×4 k-mesh) on 4 vCPUs (Intel Xeon).", "Our DFT code, G₀W₀@r²SCAN quasiparticle energies with their ground state, 4 runs (2 atoms, 2×2×2 k-mesh): from 3 s (208 bands, 100 eV screening cutoff) to 5.3 min (1,574 bands, 400 eV screening cutoff) on 4 vCPUs (Intel Xeon), summing to 6.2 min.", "Our DFT code, r²SCAN+rVV10 single point with band energies (2 atoms, 5×5×5 k-mesh, bands at 7 k-points): 7 s on 4 vCPUs (Intel Xeon)."]}}